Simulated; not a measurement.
{"formula": "AuInSb", "space_group": "P3m1", "property": "Mössbauer parameters", "of": {"nucleus": "121Sb"}, "method": {"name": "r²SCAN+rVV10", "program": "dft", "known_error": "In our tests its isomer shifts missed 16 measured ones by 0.5 mm/s on average, and its quadrupole couplings missed 83 measured ones of various elements, three of them Sb's, by 10% in the median."}, "notes": ["The parameters are for atoms at rest. Velocities are for the γ ray of 37.13 keV. The coupling is eQVzz, for the ground level's tabulated quadrupole moment Q of −543 mb (Stone, IAEA, INDC(NDS)-0833, 2021).", "The isomer shift is against InSb, from the density at the nucleus by a straight line that is fitted to the measured shifts of 16 sites. In our tests that line put InSb itself at +0.47 mm/s, and not at zero. How well it ranks similar crystals hasn't been tested.", "Spin–orbit coupling is left out, which can move the gradients at and beside Au, In and Sb. In our tests it moved some heavy elements' by next to nothing, and Bi's in Bi₂Se₃ by over half."], "caution": "Some of these results are doubtful; see the notes after them.", "values": {"sites": {"Sb": {"isomer_shift_mm_per_s": -1.81, "quadrupole_coupling_mm_per_s": -0.15}}}, "structure": {"cell": {"a": 4.078, "c": 5.049}, "sites": [["Au", "1a", 0, 0, 0], ["In", "1b", "1/3", "2/3", 0.3013], ["Sb", "1c", "2/3", "1/3", 0.7083]], "relaxed_in": "r²SCAN+rVV10", "starting_structure": "a calculated one from the Alexandria database"}, "ground_state": {"method": "r²SCAN+rVV10", "program": "dft", "energy_above_hull_meV_per_atom": 104, "magnetic_order": "none"}, "notes_on_the_results": {"notes": ["At Sb, a coarser mesh of k-points changes the quadrupole coupling by 0.04 mm/s.", "So its gradient, in 10²¹ V/m², isn't given as a value: Vzz = +0.34 along c and η = 0.", "By Löwdin's projections, Sb's valence shell holds 1.71 s and 3.32 p electrons, of which the p orbital along the axis of Vzz holds 1.09 electrons, and the two across it 1.12 each on average. These counts move charge from anions to cations, so they compare only between sites with like neighbours, and to about 0.03 electron. In our tests an imbalance of under 0.2 electron followed the gradient poorly. In a few test crystals an s electron was worth about −19 mm/s of shift, and a p electron +1.", "The remaining notes are on the crystal's structure and ground state.", "Another structure of this formula, one built by analogy with a form of AuTlSb, in space group Pna2_1, lies 65 meV per atom below the crystal."]}, "run_times": {"this_property": ["r²SCAN+rVV10 single point with electric field gradients, 2 runs (3 atoms): 11 s (13,122 k-points) and 16 s (6,174 k-points) on 16 vCPUs.", "r²SCAN+rVV10 single point (3 atoms, 3,584 k-points): 49 s on 4 vCPUs (Intel Xeon).", "Together these used 10 vCPU-minutes."]}}